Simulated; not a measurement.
{"formula": "SnS", "space_group": "Cmcm", "property": "point defect", "of": {"defect": "Li on Sn's site"}, "method": {"name": "HSE06 supercell at one k-point, with the atoms held where r²SCAN+rVV10 left them after a search in PBEsol, and corrected for its size", "program": "VASP 6.6.1, with our DFT code for the band gap and the permittivities, and pydefect 0.10.1 for the correction", "known_error": "Only two deep acceptors' levels were checked, which were 0.06 and 0.13 eV deeper than measured."}, "notes": ["Charges from +1 to −1 were calculated, in a supercell of 48 atoms whose images lie 11.6 Å apart. There, at one mean-value k-point, away from Γ, VASP relaxed eight defect structures with PBEsol, and then, with r²SCAN+rVV10, the best at each charge that the defect held. A relaxation stops, often at its first step in the second functional, once it is predicted to gain under 4 meV more in the first or 8 meV in the second, and that gain is counted. One that runs out of steps may have up to 50 meV left. The size correction (after Kumagai and Oba) uses a static permittivity taken as 20 to over 200 by axis. In our DFT code's perturbation theory with r²SCAN a polar vibration is imaginary, at 97i cm⁻¹, so the crystal has no static permittivity of its own, and that vibration is taken as real and very soft.", "Only the nearest neighbours are listed, so longer bonds may be left out.", "A shallow level's depth isn't the hybrid's own, since the model takes its mass and permittivity from the study in r²SCAN.", "The remaining notes are on the crystal's structure and ground state.", "A real form can lie above another if it is made at high pressure or temperature. DFT can also misrank two forms, as r²SCAN puts rutile above anatase, and hcp Co above bcc."], "caution": "Some of these results are doubtful; see the notes after them.", "values": {"host_band_gap_eV": 0.56, "stable_charges": [0, -1], "transition_levels": [{"charges": "0/-1", "above_valence_band_eV": 0.0, "below_conduction_band_eV": 0.56, "kind": "shallow acceptor"}]}, "structure": {"cell": {"a": 4.062, "b": 11.565, "c": 4.063}, "sites": [["Sn", "4c", 0, 0.1251, 0.25], ["S", "4c", 0, 0.3476, 0.25]], "relaxed_in": "r²SCAN+rVV10", "starting_structure": "a calculated one from the Materials Project"}, "ground_state": {"method": "r²SCAN+rVV10", "program": "our DFT code", "energy_above_hull_meV_per_atom": 23, "magnetic_order": "none"}, "notes_on_the_results": {"notes": ["By its imaginary polar vibration the perfect crystal would distort at 0 K, and these numbers are for the undistorted form.", "VASP then ran HSE06 on two of the defect's structures and on the perfect cell, with the atoms held. Those are the states that were stable in r²SCAN or might become so, and the hybrid hasn't tested any other charge. The valence-band top is the perfect cell's highest level, moved by r²SCAN's step from its k-point to the true top, and the gap of 0.6 eV is HSE06's by our DFT code. These values leave out spin–orbit coupling, which narrows the ground state's gap by 0.02 eV.", "As the Fermi level rises through the gap, the defect's charge goes from 0 to −1. (0/−1) is shallow: no deeper state of its hole was found, and a hydrogen-like model with a calculated band mass of 0.13 free-electron masses binds it by under 0.01 eV. No positive state was found to be stable in the gap.", "Counting from the valence-band top, the study from r²SCAN+rVV10's energies, in the same gap, has (0/−1) shallow, under 0.01 eV from the valence-band top by a hydrogen-like model.", "At a charge of −1, it has 3 S at 2.39 to 2.57 Å, where Sn had 5 S at 2.57 to 2.89 Å (of which 2 S are now 3.10 Å away), and lies 0.5 Å off the site.", "In HSE06 some of the charge is in a band at a charge of 0, so that state is left out.", "These further numbers aren't settled. A state at a charge of 0 isn't counted, since some of the charge is in a band. If it is counted, then by HSE06's own states, at 0 and −1, (0/−1) lies 0.19 eV inside the valence band. The energy of so spread a hole depends on the cell. At its one k-point, the perfect crystal's highest filled level lies 0.31 eV below the valence-band top, and the hole gains up to 0.11 eV by exchange with itself.", "The remaining notes are on the crystal's structure and ground state.", "The crystal lies 23 meV per atom above another structure of this formula, a measured one (COD 8104281) in space group Pnma.", "In r²SCAN+rVV10, a gap as narrow as this crystal's is often half the real one, or less."]}, "run_times": {"this_property": ["Our DFT code, r²SCAN single point, 2 runs (4 atoms): 3 s (120 k-points) and 7 s (400 k-points) on 4 vCPUs (AMD EPYC).", "Our DFT code, r²SCAN single point with band energies, 5 runs (4 atoms): from 5 s (240 k-points, bands at 10 k-points) to 8 s (240 k-points, bands at 239 k-points) on 4 vCPUs (AMD EPYC), summing to 30 s.", "Our DFT code, HSE06 single point with band energies (4 atoms, 300 k-points, bands at 5 k-points): 54 s on 16 vCPUs (Intel Xeon).", "Our DFT code, r²SCAN DFPT Γ-point phonons, permittivity and Born charges with their ground state (4 atoms, 240 k-points, 750-point k-mesh for the density and further k-points of its own for the field's response): 36 s on 16 vCPUs (AMD EPYC).", "pydefect, finite-size charge corrections, 8 runs: 2 to 3 s each on 4 vCPUs (AMD EPYC), summing to 21 s.", "Its runs, timed or not, include those on the perfect crystal, and the semilocal search for the defect's structures."]}}